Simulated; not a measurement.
{"formula": "Hf2S", "space_group": "P6_3/mmc", "property": "optical response and colour of a metal", "method": {"name": "r²SCAN", "program": "dft", "known_error": "In our tests on 21 metals, its reflectance near 633 nm missed the measured one by 4 percentage points in the median, but by 19 to 28 in copper, TiN and AuAl₂, and in an earlier test by 38 in VN."}, "notes": ["The spectrum is that of independent particles, without local fields or spin–orbit coupling. The free electrons' damping isn't calculated, but taken as 0.1 eV. The transitions between bands are smeared by 0.1 eV, and their lifetimes, which would smooth peaks and dips, are left out.", "A reflectance is a flat surface's at normal incidence, and the colour is that of its mirror reflection in daylight. They and ε are means over polarisations. The film is free-standing and has that mean ε, and the sunlight is AM1.5G. The sphere is far smaller than the wavelength, and a value for a range is a mean over photon energy.", "The lowest plasmon is taken as the first energy at which ε₁ rises through zero with an ε₂ under 2, or under 5 if that zero is sharp. The strongest peak of energy loss can lie far higher. Over 8 eV ε₁ often grazes zero, so the plasmon can be many eV wide, and another zero could have counted. Its energy hasn't been tested against measurement."], "structure": {"cell": {"a": 3.381, "c": 11.739}, "sites": [["Hf", "4f", "1/3", "2/3", 0.1005], ["S", "2b", 0, 0, 0.25]], "relaxed_in": "r²SCAN", "starting_structure": "a calculated one from the Materials Project"}, "values": {"unscreened_plasma_energy_of_free_electrons_eV": 2.99, "polarisation_of_plasmon_and_onset": "none, as they are those of the mean ε", "lowest_plasmon_eV": 19.73, "interband_onset_eV": null, "reflectance_percent": {"450 nm": 47, "550 nm": 49, "633 nm": 51, "650 nm": 51}, "permittivity_at_633_nm": {"ε1": 6.7, "ε2": 22}, "interband_ε2": {"0.5 eV": 5.1, "0.75 eV": 10, "1 eV": 14, "1.25 eV": 18, "1.5 eV": 18, "2 eV": 21, "3 eV": 11, "5 eV": 9.6}, "colour_CIELAB": {"L*": 76, "a*": 1, "b*": 3, "C*": 3}, "sunlight_absorbed_by_an_opaque_piece_percent": 53, "daylight_through_a_10_nm_film_percent": 25, "width_of_hyperbolic_range_eV": 0.0, "absorption_of_a_small_sphere_in_water_um2_per_um3": {"400 to 700 nm": 15, "700 to 1350 nm": 3.9}, "mean_interband_ε2_from_800_to_2500_nm": 14}, "ground_state": {"method": "r²SCAN", "program": "dft", "energy_above_hull_meV_per_atom": 0, "magnetic_order": "none"}, "notes_on_the_results": {"notes": ["The mean ε₁ first rises through zero at 0.55 eV, but with an ε₂ of 11 that is too damped to count as a plasmon. The lowest zero that is sharp, or has little loss, is the plasmon at 19.73 eV.", "Up to 8 eV, the mean ε₂ of the transitions between bands has local peaks of 23 at 1.9 eV and 11 at 5.7 eV. It is already over 1 at 0.3 eV, the lowest energy that is looked at, so no onset is given. A clear window, in which it stays under 1 just above the plasmon, is looked for only where the plasmon lies under 5 eV.", "At 633 nm, by axis, ε is 9.8 + 18i across c and 0.63 + 31i along c. Depending on the polarisation, it reflects 47% across c and 60% along c, a contrast of 14 points by the unrounded values.", "The absorption of a small sphere of it in water has no strong, clear peak between 0.5 and 5 eV, but rises to 38 μm² per μm³ by 5 eV. The sphere's plasmon needs ε₁ near −3.5 and a small ε₂.", "From 5.95 eV to 7.07 eV, ε₁ is negative for one polarisation and positive for another, and that is the widest of several such stretches. But to count as hyperbolic it has to be larger in size than ε₂ in both, and no such range is 0.05 eV wide. Within that stretch it comes nearest at 6.34 eV, where ε is 1.3 + 7.4i across c and −2.5 + 13i along c."]}, "run_times": {"this_property": ["r²SCAN single point with independent-particle optics (6 atoms, 676 k-points, 55 empty bands): 19 min on 4 vCPUs (AMD EPYC)."]}}